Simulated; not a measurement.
{"formula": "TcO3F", "space_group": "P2_1/c", "property": "Bader charges", "method": {"name": "r²SCAN+rVV10, with Bader's analysis of the density", "program": "our DFT code", "known_error": "In our tests on over 100 crystals, our DFT code's and VASP's mean charges of an element differed by 0.01 e in the median, and by about 0.3 e at most, in perchlorates, where our DFT code's match a calculation with all the electrons."}, "notes": ["Sites are numbered by element in the order of the structure's list, and are given only where an element's atoms differ by 0.05 e or more.", "A Bader charge is not an oxidation state: in a salt it's usually smaller, and in an alloy it also counts how the atoms share the space.", "Our own script averages the atoms' charges, and gives any maximum of the density on a bond between two like atoms of a non-metal or metalloid to those atoms.", "The remaining notes are on the crystal's structure and ground state.", "The gap in r²SCAN+rVV10 is typically 20 to 30% too narrow, by our tests."], "values": {"mean_charges_e": {"Tc": 2.7, "O": -0.68, "F": -0.66}, "charges_of_unlike_sites_e": {"O1": -0.83, "O2": -0.59, "O3": -0.62}, "mean_basin_volumes_Å3": {"Tc": 9.0, "O": 14.5, "F": 12.5}}, "structure": {"cell": {"a": 5.683, "b": 4.994, "c": 9.182, "beta": 93.9}, "sites": [["Tc", "4e", 0.1785, 0.0761, 0.3603], ["O", "4e", 0.0408, 0.215, 0.2049], ["O", "4e", 0.2923, 0.1607, 0.9512], ["O", "4e", 0.4092, 0.5928, 0.8053], ["F", "4e", 0.1579, 0.6388, 0.0455]], "relaxed_in": "r²SCAN+rVV10", "starting_structure": "a measured one from the Crystallography Open Database"}, "ground_state": {"method": "r²SCAN+rVV10", "program": "our DFT code", "energy_above_hull_meV_per_atom": 0, "magnetic_order": "none"}, "run_times": {"this_property": ["Our DFT code, r²SCAN+rVV10 single point with Bader charges (20 atoms, 150 k-points): 17 s on 16 vCPUs (AMD EPYC)."]}}